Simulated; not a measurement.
{"material": "amorphous Lu₀.₇Al₀.₃O₁.₅ on GaN", "family": "amorphous insulators on GaN and silicon carbide", "design": {"channel": "GaN", "host": "Lu", "guest": "Al", "share": 0.3, "nitrogen": 0}, "what": "one periodic stack of amorphous Lu₀.₇Al₀.₃O₁.₅ and GaN(0001), with two interfaces", "formula": "Al13Ga120Lu31H18N120O75", "method": "Quenched from the melt with the learned potential PET-MAD, and partly relaxed in r²SCAN with the channel's inner planes held. The barriers use this stack's line-up, HSE06 edges for the channel, and dielectric-dependent PBE0 edges for the vibrating glass. The channel is two mirrored halves, whose backs are capped with hydrogen and face each other across a gap.", "check_against_measurements": {"summary": "Barriers for holes were compared with 18 photoemission values from three groups, mostly of simple oxides on GaN. A change of insulator within one group's values was 0.63 eV off, against 1.03 eV for predicting no change, but among the metal oxides alone it was hardly better than predicting no change. Barriers for electrons failed the same check (1.6 eV off, no better than no change), and oxynitrides, the interface's own dipole and the other properties are unchecked.", "properties": {"barrier for holes": {"bar": "missed, with an error in a change of 0.63 eV, where 0.5 was allowed and predicting no change gives 1.03", "least_change_taken_as_resolved": "0.65 eV"}}, "failed": {"barrier for electrons": "an error in a change of 1.63 eV, against a bar of 0.50 and 1.60 for predicting no change"}}, "known_limit": "Against 12 measured cases on GaN and SiC, ten of this method's conduction edges were within about 0.8 eV, as often high as low. MgO's was about 3 eV too low, and that of an oxide of Al and Ti 1.5 eV too high. So a change in the barrier for electrons between insulators was no better than predicting none.", "caveats": ["By our own rule, a cell is partly crystallised if its cations' strongest Bragg peak is over half a perfect crystal's. Glassy ones have 0.15 to 0.4 of it, and some lie between.", "The hybrid's gaps of these glasses can miss those of real films by about 2 eV either way. Silica's is 9.9 eV against a measured 8.9 (Afanas'ev and Stesmans, 2000), and MgO's barriers on GaN are 2.3 eV for holes and 0.1 for electrons, against a measured 1.2 and 2.8 (Supardan and colleagues, 2019)."], "quench_ps": 13.8, "partly_crystallised": false, "strongest_bragg_peak_of_the_cations": 0.204, "barriers_ev": {"electrons": 2.334, "holes": 0.649}, "r2scan_gap_at_one_k_point_ev": 1.906, "largest_force_left_ev_angstrom": 0.089, "structure_from_learned_potential": {"lattice_angstrom": [[9.567, 5.524, 0.0], [-9.567, 5.524, 0.0], [0.0, 0.0, 45.133]], "sites_fractional": [["Ga", 0.9939, 0.5042, 0.6241], ["Ga", 0.167, 0.834, 0.6246], ["Ga", 0.995, 0.0002, 0.6223], ["Ga", 0.1597, 0.3309, 0.6231], ["Ga", 0.3313, 0.666, 0.6137], ["Ga", 0.3285, 0.17, 0.6227], ["Ga", 0.5028, 0.5026, 0.6204], ["Ga", 0.6631, 0.8319, 0.6201], ["Ga", 0.4959, 0.9986, 0.6193], ["Ga", 0.6602, 0.3327, 0.6233], ["Ga", 0.8325, 0.6738, 0.6198], ["Ga", 0.8265, 0.1652, 0.6194], ["N", 0.163, 0.6663, 0.6085], ["N", 0.3285, 0.0011, 0.6085], ["N", 0.1622, 0.1673, 0.6077], ["N", 0.3293, 0.4972, 0.6077], ["N", 0.4969, 0.8323, 0.6053], ["N", 0.4963, 0.333, 0.6075], ["N", 0.6649, 0.669, 0.6059], ["N", 0.8283, 0.9981, 0.6061], ["N", 0.6606, 0.1688, 0.6069], ["N", 0.8288, 0.5006, 0.608], ["N", 0.0045, 0.837, 0.608], ["N", 0.9961, 0.3383, 0.609], ["Ga", 0.1637, 0.6667, 0.5637], ["Ga", 0.3319, 0.0003, 0.5646], ["Ga", 0.1661, 0.1664, 0.5645], ["Ga", 0.3327, 0.4974, 0.5634], ["Ga", 0.5015, 0.8347, 0.5623], ["Ga", 0.4999, 0.3325, 0.5643], ["Ga", 0.6667, 0.6671, 0.5632], ["Ga", 0.8334, 0.9996, 0.5635], ["Ga", 0.6662, 0.168, 0.5638], ["Ga", 0.8323, 0.4993, 0.5646], ["Ga", 0.0012, 0.8346, 0.5645], ["Ga", 0.0, 0.3346, 0.5648], ["N", 0.0, 0.5, 0.5499], ["N", 0.1667, 0.8333, 0.5499], ["N", 0.0, 0.0, 0.5499], ["N", 0.1667, 0.3333, 0.5499], ["N", 0.3333, 0.6667, 0.5499], ["N", 0.3333, 0.1667, 0.5499], ["N", 0.5, 0.5, 0.5499], ["N", 0.6667, 0.8333, 0.5499], ["N", 0.5, 0.0, 0.5499], ["N", 0.6667, 0.3333, 0.5499], ["N", 0.8333, 0.6667, 0.5499], ["N", 0.8333, 0.1667, 0.5499], ["Ga", 0.0, 0.5, 0.5066], ["Ga", 0.1667, 0.8333, 0.5066], ["Ga", 0.0, 0.0, 0.5066], ["Ga", 0.1667, 0.3333, 0.5066], ["Ga", 0.3333, 0.6667, 0.5066], ["Ga", 0.3333, 0.1667, 0.5066], ["Ga", 0.5, 0.5, 0.5066], ["Ga", 0.6667, 0.8333, 0.5066], ["Ga", 0.5, 0.0, 0.5066], ["Ga", 0.6667, 0.3333, 0.5066], ["Ga", 0.8333, 0.6667, 0.5066], ["Ga", 0.8333, 0.1667, 0.5066], ["N", 0.1667, 0.6667, 0.4924], ["N", 0.3333, 1.0, 0.4924], ["N", 0.1667, 0.1667, 0.4924], ["N", 0.3333, 0.5, 0.4924], ["N", 0.5, 0.8333, 0.4924], ["N", 0.5, 0.3333, 0.4924], ["N", 0.6667, 0.6667, 0.4924], ["N", 0.8333, 1.0, 0.4924], ["N", 0.6667, 0.1667, 0.4924], ["N", 0.8333, 0.5, 0.4924], ["N", 0.0, 0.8333, 0.4924], ["N", 1.0, 0.3333, 0.4924], ["Ga", 0.1667, 0.6667, 0.449], ["Ga", 0.3333, 1.0, 0.449], ["Ga", 0.1667, 0.1667, 0.449], ["Ga", 0.3333, 0.5, 0.449], ["Ga", 0.5, 0.8333, 0.449], ["Ga", 0.5, 0.3333, 0.449], ["Ga", 0.6667, 0.6667, 0.449], ["Ga", 0.8333, 1.0, 0.449], ["Ga", 0.6667, 0.1667, 0.449], ["Ga", 0.8333, 0.5, 0.449], ["Ga", 0.0, 0.8333, 0.449], ["Ga", 1.0, 0.3333, 0.449], ["N", 0.0, 0.5, 0.4348], ["N", 0.1667, 0.8333, 0.4348], ["N", 0.0, 0.0, 0.4348], ["N", 0.1667, 0.3333, 0.4348], ["N", 0.3333, 0.6667, 0.4348], ["N", 0.3333, 0.1667, 0.4348], ["N", 0.5, 0.5, 0.4348], ["N", 0.6667, 0.8333, 0.4348], ["N", 0.5, 0.0, 0.4348], ["N", 0.6667, 0.3333, 0.4348], ["N", 0.8333, 0.6667, 0.4348], ["N", 0.8333, 0.1667, 0.4348], ["Ga", 0.0, 0.5, 0.3915], ["Ga", 0.1667, 0.8333, 0.3915], ["Ga", 0.0, 0.0, 0.3915], ["Ga", 0.1667, 0.3333, 0.3915], ["Ga", 0.3333, 0.6667, 0.3915], ["Ga", 0.3333, 0.1667, 0.3915], ["Ga", 0.5, 0.5, 0.3915], ["Ga", 0.6667, 0.8333, 0.3915], ["Ga", 0.5, 0.0, 0.3915], ["Ga", 0.6667, 0.3333, 0.3915], ["Ga", 0.8333, 0.6667, 0.3915], ["Ga", 0.8333, 0.1667, 0.3915], ["N", 0.1667, 0.6667, 0.3773], ["N", 0.3333, 1.0, 0.3773], ["N", 0.1667, 0.1667, 0.3773], ["N", 0.3333, 0.5, 0.3773], ["N", 0.5, 0.8333, 0.3773], ["N", 0.5, 0.3333, 0.3773], ["N", 0.6667, 0.6667, 0.3773], ["N", 0.8333, 1.0, 0.3773], ["N", 0.6667, 0.1667, 0.3773], ["N", 0.8333, 0.5, 0.3773], ["N", 0.0, 0.8333, 0.3773], ["N", 1.0, 0.3333, 0.3773], ["H", 0.3333, 1.0, 0.3547], ["H", 0.1667, 0.1667, 0.3547], ["H", 0.3333, 0.5, 0.3547], ["H", 0.5, 0.8333, 0.3547], ["H", 0.6667, 0.6667, 0.3547], ["H", 0.6667, 0.1667, 0.3547], ["H", 0.8333, 0.5, 0.3547], ["H", 0.0, 0.8333, 0.3547], ["H", 1.0, 0.3333, 0.3547], ["Ga", 0.9976, 0.4966, 0.9999], ["Ga", 0.1662, 0.8323, 0.0039], ["Ga", 0.0001, 0.9942, 0.9988], ["Ga", 0.174, 0.342, 0.999], ["Ga", 0.3387, 0.6735, 0.0009], ["Ga", 0.3334, 0.166, 0.0083], ["Ga", 0.5042, 0.5011, 0.9975], ["Ga", 0.6672, 0.8269, 0.0012], ["Ga", 0.5091, 0.0043, 0.0032], ["Ga", 0.668, 0.3265, 0.9979], ["Ga", 0.833, 0.6621, 0.9976], ["Ga", 0.8447, 0.1694, 0.0007], ["N", 0.1668, 0.6638, 0.0146], ["N", 0.3379, 0.0011, 0.0161], ["N", 0.1662, 0.1678, 0.0135], ["N", 0.3413, 0.5063, 0.0135], ["N", 0.5038, 0.8354, 0.0155], ["N", 0.5032, 0.3326, 0.0132], ["N", 0.6696, 0.662, 0.0142], ["N", 0.8357, 0.9973, 0.0139], ["N", 0.6762, 0.1691, 0.0146], ["N", 0.8298, 0.4953, 0.0132], ["N", 0.9972, 0.8289, 0.0146], ["N", 0.0066, 0.3356, 0.0149], ["Ga", 0.1664, 0.6649, 0.0579], ["Ga", 0.334, 0.999, 0.0595], ["Ga", 0.1641, 0.1668, 0.058], ["Ga", 0.3348, 0.5009, 0.0571], ["Ga", 0.5005, 0.8328, 0.0584], ["Ga", 0.5032, 0.3361, 0.0578], ["Ga", 0.6675, 0.6658, 0.0572], ["Ga", 0.8334, 0.9996, 0.0573], ["Ga", 0.669, 0.1682, 0.0579], ["Ga", 0.833, 0.5, 0.0568], ["Ga", 0.998, 0.8322, 0.0577], ["Ga", 0.0009, 0.3339, 0.0577], ["N", 0.0, 0.5, 0.0717], ["N", 0.1667, 0.8333, 0.0717], ["N", 0.0, 0.0, 0.0717], ["N", 0.1667, 0.3333, 0.0717], ["N", 0.3333, 0.6667, 0.0717], ["N", 0.3333, 0.1667, 0.0717], ["N", 0.5, 0.5, 0.0717], ["N", 0.6667, 0.8333, 0.0717], ["N", 0.5, 0.0, 0.0717], ["N", 0.6667, 0.3333, 0.0717], ["N", 0.8333, 0.6667, 0.0717], ["N", 0.8333, 0.1667, 0.0717], ["Ga", 0.0, 0.5, 0.1151], ["Ga", 0.1667, 0.8333, 0.1151], ["Ga", 0.0, 0.0, 0.1151], ["Ga", 0.1667, 0.3333, 0.1151], ["Ga", 0.3333, 0.6667, 0.1151], ["Ga", 0.3333, 0.1667, 0.1151], ["Ga", 0.5, 0.5, 0.1151], ["Ga", 0.6667, 0.8333, 0.1151], ["Ga", 0.5, 0.0, 0.1151], ["Ga", 0.6667, 0.3333, 0.1151], ["Ga", 0.8333, 0.6667, 0.1151], ["Ga", 0.8333, 0.1667, 0.1151], ["N", 0.1667, 0.6667, 0.1293], ["N", 0.3333, 1.0, 0.1293], ["N", 0.1667, 0.1667, 0.1293], ["N", 0.3333, 0.5, 0.1293], ["N", 0.5, 0.8333, 0.1293], ["N", 0.5, 0.3333, 0.1293], ["N", 0.6667, 0.6667, 0.1293], ["N", 0.8333, 1.0, 0.1293], ["N", 0.6667, 0.1667, 0.1293], ["N", 0.8333, 0.5, 0.1293], ["N", 0.0, 0.8333, 0.1293], ["N", 1.0, 0.3333, 0.1293], ["Ga", 0.1667, 0.6667, 0.1726], ["Ga", 0.3333, 1.0, 0.1726], ["Ga", 0.1667, 0.1667, 0.1726], ["Ga", 0.3333, 0.5, 0.1726], ["Ga", 0.5, 0.8333, 0.1726], ["Ga", 0.5, 0.3333, 0.1726], ["Ga", 0.6667, 0.6667, 0.1726], ["Ga", 0.8333, 1.0, 0.1726], ["Ga", 0.6667, 0.1667, 0.1726], ["Ga", 0.8333, 0.5, 0.1726], ["Ga", 0.0, 0.8333, 0.1726], ["Ga", 1.0, 0.3333, 0.1726], ["N", 0.0, 0.5, 0.1868], ["N", 0.1667, 0.8333, 0.1868], ["N", 0.0, 0.0, 0.1868], ["N", 0.1667, 0.3333, 0.1868], ["N", 0.3333, 0.6667, 0.1868], ["N", 0.3333, 0.1667, 0.1868], ["N", 0.5, 0.5, 0.1868], ["N", 0.6667, 0.8333, 0.1868], ["N", 0.5, 0.0, 0.1868], ["N", 0.6667, 0.3333, 0.1868], ["N", 0.8333, 0.6667, 0.1868], ["N", 0.8333, 0.1667, 0.1868], ["Ga", 0.0, 0.5, 0.2302], ["Ga", 0.1667, 0.8333, 0.2302], ["Ga", 0.0, 0.0, 0.2302], ["Ga", 0.1667, 0.3333, 0.2302], ["Ga", 0.3333, 0.6667, 0.2302], ["Ga", 0.3333, 0.1667, 0.2302], ["Ga", 0.5, 0.5, 0.2302], ["Ga", 0.6667, 0.8333, 0.2302], ["Ga", 0.5, 0.0, 0.2302], ["Ga", 0.6667, 0.3333, 0.2302], ["Ga", 0.8333, 0.6667, 0.2302], ["Ga", 0.8333, 0.1667, 0.2302], ["N", 0.1667, 0.6667, 0.2444], ["N", 0.3333, 1.0, 0.2444], ["N", 0.1667, 0.1667, 0.2444], ["N", 0.3333, 0.5, 0.2444], ["N", 0.5, 0.8333, 0.2444], ["N", 0.5, 0.3333, 0.2444], ["N", 0.6667, 0.6667, 0.2444], ["N", 0.8333, 1.0, 0.2444], ["N", 0.6667, 0.1667, 0.2444], ["N", 0.8333, 0.5, 0.2444], ["N", 0.0, 0.8333, 0.2444], ["N", 1.0, 0.3333, 0.2444], ["H", 0.3333, 1.0, 0.267], ["H", 0.1667, 0.1667, 0.267], ["H", 0.3333, 0.5, 0.267], ["H", 0.5, 0.8333, 0.267], ["H", 0.6667, 0.6667, 0.267], ["H", 0.6667, 0.1667, 0.267], ["H", 0.8333, 0.5, 0.267], ["H", 0.0, 0.8333, 0.267], ["H", 1.0, 0.3333, 0.267], ["Lu", 0.9204, 0.2584, 0.8249], ["Al", 0.3371, 0.8674, 0.9483], ["O", 0.3986, 0.577, 0.7032], ["O", 0.6967, 0.8867, 0.7955], ["O", 0.493, 0.9694, 0.6593], ["O", 0.2096, 0.7764, 0.8498], ["Lu", 0.0329, 0.8191, 0.761], ["O", 0.6449, 0.8052, 0.9611], ["O", 0.8739, 0.0292, 0.9064], ["O", 0.9405, 0.7813, 0.8882], ["O", 0.0835, 0.4265, 0.7729], ["O", 0.1388, 0.6984, 0.9115], ["Lu", 0.3811, 0.9166, 0.7615], ["Lu", 0.0192, 0.813, 0.9339], ["Lu", 0.3578, 0.8144, 0.8845], ["O", 0.2031, 0.8438, 0.7904], ["O", 0.8137, 0.444, 0.8975], ["O", 0.3306, 0.6078, 0.8999], ["Al", 0.6484, 0.9894, 0.6747], ["Al", 0.687, 0.9909, 0.8742], ["O", 0.9852, 0.0857, 0.8279], ["Lu", 0.0206, 0.1898, 0.7565], ["O", 0.517, 0.2576, 0.9056], ["Lu", 0.4465, 0.4091, 0.8154], ["O", 0.6451, 0.4596, 0.79], ["O", 0.1324, 0.5969, 0.7182], ["Lu", 0.1708, 0.5372, 0.935], ["Lu", 0.7263, 0.6732, 0.8608], ["Al", 0.8123, 0.5293, 0.6744], ["O", 0.9094, 0.258, 0.7248], ["Lu", 0.8903, 0.8466, 0.697], ["O", 0.3129, 0.3547, 0.8565], ["Al", 0.095, 0.6892, 0.6914], ["O", 0.7745, 0.5009, 0.712], ["O", 0.314, 0.6043, 0.8291], ["O", 0.6825, 0.7065, 0.7105], ["O", 0.9849, 0.0375, 0.722], ["O", 0.9559, 0.5935, 0.7833], ["O", 0.7588, 0.8939, 0.8552], ["Lu", 0.9452, 0.4622, 0.7439], ["O", 0.8422, 0.6541, 0.9563], ["O", 0.196, 0.8285, 0.6657], ["O", 0.1973, 0.0489, 0.8426], ["O", 0.8087, 0.5478, 0.8405], ["Al", 0.1429, 0.1068, 0.8112], ["O", 0.7201, 0.3065, 0.7444], ["O", 0.489, 0.2416, 0.8396], ["O", 0.7171, 0.0024, 0.7093], ["O", 0.5184, 0.5004, 0.9573], ["O", 0.6266, 0.8218, 0.661], ["Lu", 0.9908, 0.985, 0.8726], ["Al", 0.6696, 0.0321, 0.7933], ["O", 0.8693, 0.1714, 0.9598], ["Lu", 0.992, 0.6178, 0.8702], ["O", 0.9802, 0.5489, 0.6649], ["O", 0.8098, 0.1675, 0.8637], ["Al", 0.5323, 0.1371, 0.9304], ["Lu", 0.3503, 0.9827, 0.8266], ["Lu", 0.4875, 0.712, 0.8007], ["O", 0.5041, 0.0065, 0.962], ["O", 0.2835, 0.9925, 0.7294], ["Lu", 0.6575, 0.2422, 0.8655], ["Lu", 0.3663, 0.0286, 0.6855], ["O", 0.3295, 0.7053, 0.769], ["Lu", 0.3412, 0.2048, 0.8764], ["O", 0.7979, 0.1346, 0.6589], ["Lu", 0.2176, 0.4703, 0.8649], ["O", 0.4846, 0.332, 0.7227], ["Al", 0.7143, 0.142, 0.7286], ["Al", 0.6326, 0.3219, 0.7093], ["O", 0.7044, 0.196, 0.8165], ["Lu", 0.3394, 0.3618, 0.688], ["Lu", 0.2752, 0.5281, 0.7424], ["O", 0.0865, 0.0264, 0.7758], ["O", 0.1557, 0.1052, 0.9027], ["Lu", 0.0574, 0.1754, 0.9329], ["O", 0.8272, 0.6823, 0.6603], ["O", 0.651, 0.294, 0.9567], ["O", 0.1887, 0.8549, 0.9639], ["O", 0.4003, 0.118, 0.7835], ["O", 0.3365, 0.1795, 0.6638], ["O", 0.215, 0.3051, 0.7289], ["Lu", 0.6135, 0.2592, 0.785], ["O", 0.5782, 0.8564, 0.9017], ["O", 0.4852, 0.9211, 0.8047], ["Lu", 0.2931, 0.1744, 0.7513], ["O", 0.9852, 0.481, 0.9595], ["O", 0.5237, 0.0025, 0.8621], ["O", 0.3751, 0.9709, 0.9162], ["O", 0.8137, 0.7091, 0.7682], ["O", 0.0132, 0.9876, 0.9585], ["O", 0.0563, 0.3598, 0.9064], ["Lu", 0.5117, 0.6567, 0.9278], ["Lu", 0.6692, 0.4747, 0.9296], ["O", 0.616, 0.5882, 0.9004], ["O", 0.6737, 0.3641, 0.6642], ["O", 0.9692, 0.9967, 0.6619], ["O", 0.0135, 0.7615, 0.7139], ["O", 0.4557, 0.5431, 0.7704], ["O", 0.8872, 0.7928, 0.8222], ["O", 0.6053, 0.056, 0.7594], ["O", 0.1533, 0.3195, 0.6637], ["O", 0.1885, 0.3644, 0.9589], ["O", 0.5817, 0.1444, 0.7034], ["Al", 0.817, 0.614, 0.8022], ["O", 0.0363, 0.4689, 0.8428], ["Lu", 0.8626, 0.3238, 0.9268], ["Lu", 0.1579, 0.6303, 0.8047], ["Lu", 0.6332, 0.5631, 0.7459], ["O", 0.2488, 0.268, 0.7935], ["O", 0.6755, 0.1374, 0.9127], ["Lu", 0.7151, 0.9879, 0.937], ["Lu", 0.9683, 0.1652, 0.688], ["Al", 0.5564, 0.6664, 0.6837], ["O", 0.5092, 0.5194, 0.6604], ["Al", 0.8323, 0.9144, 0.8181], ["O", 0.3454, 0.7131, 0.959], ["O", 0.8556, 0.1427, 0.7848], ["O", 0.5705, 0.6136, 0.8297]]}, "structure_after_r2scan": {"lattice_angstrom": [[9.567, 5.524, 0.0], [-9.567, 5.524, 0.0], [0.0, 0.0, 45.133]], "sites_fractional": [["Ga", 0.9955, 0.5067, 0.6247], ["Ga", 0.1694, 0.8358, 0.6249], ["Ga", 0.9965, 0.0016, 0.6224], ["Ga", 0.1633, 0.333, 0.6229], ["Ga", 0.3333, 0.6675, 0.6143], ["Ga", 0.3307, 0.1713, 0.6223], ["Ga", 0.5056, 0.5055, 0.6206], ["Ga", 0.6647, 0.8348, 0.6213], ["Ga", 0.4987, 0.9996, 0.619], ["Ga", 0.6633, 0.335, 0.6237], ["Ga", 0.8339, 0.6757, 0.6206], ["Ga", 0.8298, 0.1678, 0.6199], ["N", 0.1648, 0.6678, 0.6086], ["N", 0.3308, 0.002, 0.6082], ["N", 0.1639, 0.1683, 0.6074], ["N", 0.332, 0.4993, 0.6074], ["N", 0.4989, 0.833, 0.6053], ["N", 0.4994, 0.3357, 0.6076], ["N", 0.6675, 0.6726, 0.6061], ["N", 0.8297, 1.0, 0.6064], ["N", 0.6634, 0.1709, 0.6069], ["N", 0.8309, 0.5031, 0.6081], ["N", 0.0061, 0.838, 0.6082], ["N", 0.9991, 0.3409, 0.6091], ["Ga", 0.1639, 0.6668, 0.5642], ["Ga", 0.332, 0.0003, 0.5647], ["Ga", 0.1662, 0.1664, 0.5646], ["Ga", 0.333, 0.4978, 0.5637], ["Ga", 0.5018, 0.8345, 0.5626], ["Ga", 0.5004, 0.333, 0.5646], ["Ga", 0.6672, 0.6678, 0.5637], ["Ga", 0.8332, 0.9996, 0.564], ["Ga", 0.6666, 0.1684, 0.5641], ["Ga", 0.8325, 0.4998, 0.5649], ["Ga", 0.0013, 0.8346, 0.5649], ["Ga", 0.0003, 0.3351, 0.5651], ["N", 0.0, 0.5, 0.5499], ["N", 0.1667, 0.8333, 0.5499], ["N", 0.0, 0.0, 0.5499], ["N", 0.1667, 0.3333, 0.5499], ["N", 0.3333, 0.6667, 0.5499], ["N", 0.3333, 0.1667, 0.5499], ["N", 0.5, 0.5, 0.5499], ["N", 0.6667, 0.8333, 0.5499], ["N", 0.5, 0.0, 0.5499], ["N", 0.6667, 0.3333, 0.5499], ["N", 0.8333, 0.6667, 0.5499], ["N", 0.8333, 0.1667, 0.5499], ["Ga", 0.0, 0.5, 0.5066], ["Ga", 0.1667, 0.8333, 0.5066], ["Ga", 0.0, 0.0, 0.5066], ["Ga", 0.1667, 0.3333, 0.5066], ["Ga", 0.3333, 0.6667, 0.5066], ["Ga", 0.3333, 0.1667, 0.5066], ["Ga", 0.5, 0.5, 0.5066], ["Ga", 0.6667, 0.8333, 0.5066], ["Ga", 0.5, 0.0, 0.5066], ["Ga", 0.6667, 0.3333, 0.5066], ["Ga", 0.8333, 0.6667, 0.5066], ["Ga", 0.8333, 0.1667, 0.5066], ["N", 0.1667, 0.6667, 0.4924], ["N", 0.3333, 1.0, 0.4924], ["N", 0.1667, 0.1667, 0.4924], ["N", 0.3333, 0.5, 0.4924], ["N", 0.5, 0.8333, 0.4924], ["N", 0.5, 0.3333, 0.4924], ["N", 0.6667, 0.6667, 0.4924], ["N", 0.8333, 1.0, 0.4924], ["N", 0.6667, 0.1667, 0.4924], ["N", 0.8333, 0.5, 0.4924], ["N", 0.0, 0.8333, 0.4924], ["N", 1.0, 0.3333, 0.4924], ["Ga", 0.1667, 0.6667, 0.449], ["Ga", 0.3333, 1.0, 0.449], ["Ga", 0.1667, 0.1667, 0.449], ["Ga", 0.3333, 0.5, 0.449], ["Ga", 0.5, 0.8333, 0.449], ["Ga", 0.5, 0.3333, 0.449], ["Ga", 0.6667, 0.6667, 0.449], ["Ga", 0.8333, 1.0, 0.449], ["Ga", 0.6667, 0.1667, 0.449], ["Ga", 0.8333, 0.5, 0.449], ["Ga", 0.0, 0.8333, 0.449], ["Ga", 1.0, 0.3333, 0.449], ["N", 0.0, 0.5, 0.4348], ["N", 0.1667, 0.8333, 0.4348], ["N", 0.0, 0.0, 0.4348], ["N", 0.1667, 0.3333, 0.4348], ["N", 0.3333, 0.6667, 0.4348], ["N", 0.3333, 0.1667, 0.4348], ["N", 0.5, 0.5, 0.4348], ["N", 0.6667, 0.8333, 0.4348], ["N", 0.5, 0.0, 0.4348], ["N", 0.6667, 0.3333, 0.4348], ["N", 0.8333, 0.6667, 0.4348], ["N", 0.8333, 0.1667, 0.4348], ["Ga", 0.0, 0.5, 0.3915], ["Ga", 0.1667, 0.8333, 0.3915], ["Ga", 0.0, 0.0, 0.3915], ["Ga", 0.1667, 0.3333, 0.3915], ["Ga", 0.3333, 0.6667, 0.3915], ["Ga", 0.3333, 0.1667, 0.3915], ["Ga", 0.5, 0.5, 0.3915], ["Ga", 0.6667, 0.8333, 0.3915], ["Ga", 0.5, 0.0, 0.3915], ["Ga", 0.6667, 0.3333, 0.3915], ["Ga", 0.8333, 0.6667, 0.3915], ["Ga", 0.8333, 0.1667, 0.3915], ["N", 0.1667, 0.6667, 0.3773], ["N", 0.3333, 1.0, 0.3773], ["N", 0.1667, 0.1667, 0.3773], ["N", 0.3333, 0.5, 0.3773], ["N", 0.5, 0.8333, 0.3773], ["N", 0.5, 0.3333, 0.3773], ["N", 0.6667, 0.6667, 0.3773], ["N", 0.8333, 1.0, 0.3773], ["N", 0.6667, 0.1667, 0.3773], ["N", 0.8333, 0.5, 0.3773], ["N", 0.0, 0.8333, 0.3773], ["N", 1.0, 0.3333, 0.3773], ["H", 0.3333, 1.0, 0.3547], ["H", 0.1667, 0.1667, 0.3547], ["H", 0.3333, 0.5, 0.3547], ["H", 0.5, 0.8333, 0.3547], ["H", 0.6667, 0.6667, 0.3547], ["H", 0.6667, 0.1667, 0.3547], ["H", 0.8333, 0.5, 0.3547], ["H", 0.0, 0.8333, 0.3547], ["H", 1.0, 0.3333, 0.3547], ["Ga", 0.9953, 0.4936, 0.9996], ["Ga", 0.1651, 0.8303, 0.003], ["Ga", 0.9992, 0.9923, 0.9988], ["Ga", 0.1721, 0.3393, 0.9991], ["Ga", 0.3374, 0.6716, 0.0005], ["Ga", 0.3327, 0.1647, 0.0075], ["Ga", 0.5029, 0.4991, 0.9974], ["Ga", 0.6658, 0.8255, 0.0008], ["Ga", 0.5065, 0.0019, 0.0021], ["Ga", 0.6665, 0.3238, 0.9974], ["Ga", 0.8314, 0.6597, 0.9972], ["Ga", 0.8429, 0.1662, 1.0], ["N", 0.1653, 0.6618, 0.0144], ["N", 0.3361, 0.9993, 0.0156], ["N", 0.1654, 0.1659, 0.0137], ["N", 0.34, 0.5048, 0.0135], ["N", 0.5025, 0.8341, 0.0153], ["N", 0.5026, 0.331, 0.0134], ["N", 0.6687, 0.661, 0.0141], ["N", 0.8347, 0.9951, 0.0139], ["N", 0.6741, 0.1658, 0.0143], ["N", 0.8283, 0.4931, 0.0132], ["N", 0.9966, 0.8267, 0.0144], ["N", 0.0043, 0.3327, 0.0149], ["Ga", 0.1661, 0.6647, 0.0575], ["Ga", 0.3339, 0.9988, 0.0589], ["Ga", 0.1642, 0.1667, 0.0578], ["Ga", 0.3347, 0.5009, 0.0568], ["Ga", 0.5005, 0.833, 0.0579], ["Ga", 0.503, 0.3358, 0.0575], ["Ga", 0.6675, 0.6658, 0.0569], ["Ga", 0.8332, 0.9994, 0.057], ["Ga", 0.6687, 0.1677, 0.0573], ["Ga", 0.8326, 0.4996, 0.0565], ["Ga", 0.9978, 0.8318, 0.0573], ["Ga", 0.0004, 0.3335, 0.0574], ["N", 0.0, 0.5, 0.0717], ["N", 0.1667, 0.8333, 0.0717], ["N", 0.0, 0.0, 0.0717], ["N", 0.1667, 0.3333, 0.0717], ["N", 0.3333, 0.6667, 0.0717], ["N", 0.3333, 0.1667, 0.0717], ["N", 0.5, 0.5, 0.0717], ["N", 0.6667, 0.8333, 0.0717], ["N", 0.5, 0.0, 0.0717], ["N", 0.6667, 0.3333, 0.0717], ["N", 0.8333, 0.6667, 0.0717], ["N", 0.8333, 0.1667, 0.0717], ["Ga", 0.0, 0.5, 0.1151], ["Ga", 0.1667, 0.8333, 0.1151], ["Ga", 0.0, 0.0, 0.1151], ["Ga", 0.1667, 0.3333, 0.1151], ["Ga", 0.3333, 0.6667, 0.1151], ["Ga", 0.3333, 0.1667, 0.1151], ["Ga", 0.5, 0.5, 0.1151], ["Ga", 0.6667, 0.8333, 0.1151], ["Ga", 0.5, 0.0, 0.1151], ["Ga", 0.6667, 0.3333, 0.1151], ["Ga", 0.8333, 0.6667, 0.1151], ["Ga", 0.8333, 0.1667, 0.1151], ["N", 0.1667, 0.6667, 0.1293], ["N", 0.3333, 1.0, 0.1293], ["N", 0.1667, 0.1667, 0.1293], ["N", 0.3333, 0.5, 0.1293], ["N", 0.5, 0.8333, 0.1293], ["N", 0.5, 0.3333, 0.1293], ["N", 0.6667, 0.6667, 0.1293], ["N", 0.8333, 1.0, 0.1293], ["N", 0.6667, 0.1667, 0.1293], ["N", 0.8333, 0.5, 0.1293], ["N", 0.0, 0.8333, 0.1293], ["N", 1.0, 0.3333, 0.1293], ["Ga", 0.1667, 0.6667, 0.1726], ["Ga", 0.3333, 1.0, 0.1726], ["Ga", 0.1667, 0.1667, 0.1726], ["Ga", 0.3333, 0.5, 0.1726], ["Ga", 0.5, 0.8333, 0.1726], ["Ga", 0.5, 0.3333, 0.1726], ["Ga", 0.6667, 0.6667, 0.1726], ["Ga", 0.8333, 1.0, 0.1726], ["Ga", 0.6667, 0.1667, 0.1726], ["Ga", 0.8333, 0.5, 0.1726], ["Ga", 0.0, 0.8333, 0.1726], ["Ga", 1.0, 0.3333, 0.1726], ["N", 0.0, 0.5, 0.1868], ["N", 0.1667, 0.8333, 0.1868], ["N", 0.0, 0.0, 0.1868], ["N", 0.1667, 0.3333, 0.1868], ["N", 0.3333, 0.6667, 0.1868], ["N", 0.3333, 0.1667, 0.1868], ["N", 0.5, 0.5, 0.1868], ["N", 0.6667, 0.8333, 0.1868], ["N", 0.5, 0.0, 0.1868], ["N", 0.6667, 0.3333, 0.1868], ["N", 0.8333, 0.6667, 0.1868], ["N", 0.8333, 0.1667, 0.1868], ["Ga", 0.0, 0.5, 0.2302], ["Ga", 0.1667, 0.8333, 0.2302], ["Ga", 0.0, 0.0, 0.2302], ["Ga", 0.1667, 0.3333, 0.2302], ["Ga", 0.3333, 0.6667, 0.2302], ["Ga", 0.3333, 0.1667, 0.2302], ["Ga", 0.5, 0.5, 0.2302], ["Ga", 0.6667, 0.8333, 0.2302], ["Ga", 0.5, 0.0, 0.2302], ["Ga", 0.6667, 0.3333, 0.2302], ["Ga", 0.8333, 0.6667, 0.2302], ["Ga", 0.8333, 0.1667, 0.2302], ["N", 0.1667, 0.6667, 0.2444], ["N", 0.3333, 1.0, 0.2444], ["N", 0.1667, 0.1667, 0.2444], ["N", 0.3333, 0.5, 0.2444], ["N", 0.5, 0.8333, 0.2444], ["N", 0.5, 0.3333, 0.2444], ["N", 0.6667, 0.6667, 0.2444], ["N", 0.8333, 1.0, 0.2444], ["N", 0.6667, 0.1667, 0.2444], ["N", 0.8333, 0.5, 0.2444], ["N", 0.0, 0.8333, 0.2444], ["N", 1.0, 0.3333, 0.2444], ["H", 0.3333, 1.0, 0.267], ["H", 0.1667, 0.1667, 0.267], ["H", 0.3333, 0.5, 0.267], ["H", 0.5, 0.8333, 0.267], ["H", 0.6667, 0.6667, 0.267], ["H", 0.6667, 0.1667, 0.267], ["H", 0.8333, 0.5, 0.267], ["H", 0.0, 0.8333, 0.267], ["H", 1.0, 0.3333, 0.267], ["Lu", 0.9156, 0.2488, 0.8243], ["Al", 0.3299, 0.8569, 0.9462], ["O", 0.4013, 0.5801, 0.7035], ["O", 0.693, 0.8782, 0.7949], ["O", 0.498, 0.9713, 0.6586], ["O", 0.192, 0.7738, 0.8493], ["Lu", 0.0285, 0.8054, 0.7611], ["O", 0.6432, 0.8031, 0.9609], ["O", 0.8761, 0.0206, 0.9063], ["O", 0.933, 0.771, 0.888], ["O", 0.0875, 0.4215, 0.7731], ["O", 0.1364, 0.6893, 0.9111], ["Lu", 0.378, 0.9021, 0.761], ["Lu", 0.0146, 0.8094, 0.9333], ["Lu", 0.3487, 0.7951, 0.881], ["O", 0.2026, 0.8369, 0.7898], ["O", 0.8091, 0.4367, 0.8976], ["O", 0.3268, 0.5953, 0.9011], ["Al", 0.6572, 0.0102, 0.6767], ["Al", 0.6738, 0.9764, 0.8716], ["O", 0.9773, 0.0753, 0.8267], ["Lu", 0.0313, 0.1939, 0.7581], ["O", 0.5101, 0.249, 0.9055], ["Lu", 0.4404, 0.3914, 0.813], ["O", 0.6444, 0.4487, 0.7891], ["O", 0.1357, 0.6065, 0.7197], ["Lu", 0.1666, 0.5293, 0.9352], ["Lu", 0.718, 0.6611, 0.8604], ["Al", 0.8137, 0.5336, 0.6758], ["O", 0.9225, 0.2601, 0.725], ["Lu", 0.8867, 0.8548, 0.6978], ["O", 0.3039, 0.3441, 0.8537], ["Al", 0.0975, 0.6956, 0.6921], ["O", 0.7724, 0.4954, 0.713], ["O", 0.3252, 0.6358, 0.8371], ["O", 0.6812, 0.7027, 0.7112], ["O", 0.0118, 0.0473, 0.7219], ["O", 0.9559, 0.5863, 0.7843], ["O", 0.7504, 0.881, 0.854], ["Lu", 0.951, 0.4591, 0.7448], ["O", 0.8393, 0.6495, 0.9562], ["O", 0.2019, 0.8318, 0.6657], ["O", 0.1923, 0.044, 0.8419], ["O", 0.8029, 0.5362, 0.8407], ["Al", 0.1358, 0.0965, 0.8105], ["O", 0.727, 0.2977, 0.7435], ["O", 0.4814, 0.2275, 0.8392], ["O", 0.7416, 0.0043, 0.7088], ["O", 0.5162, 0.4949, 0.9575], ["O", 0.632, 0.8301, 0.6621], ["Lu", 0.9862, 0.9742, 0.8717], ["Al", 0.6672, 0.024, 0.792], ["O", 0.866, 0.1634, 0.9594], ["Lu", 0.9863, 0.6111, 0.8703], ["O", 0.9826, 0.5552, 0.6652], ["O", 0.802, 0.1535, 0.8628], ["Al", 0.524, 0.1246, 0.9291], ["Lu", 0.3457, 0.9784, 0.8258], ["Lu", 0.4857, 0.7061, 0.8035], ["O", 0.4937, 0.9995, 0.9612], ["O", 0.2866, 0.9785, 0.7277], ["Lu", 0.6534, 0.2341, 0.8646], ["Lu", 0.3742, 0.0313, 0.6851], ["O", 0.327, 0.6933, 0.7723], ["Lu", 0.3357, 0.1989, 0.8756], ["O", 0.8096, 0.1471, 0.6595], ["Lu", 0.2144, 0.4608, 0.8656], ["O", 0.4832, 0.3096, 0.7208], ["Al", 0.7308, 0.1374, 0.7298], ["Al", 0.6411, 0.3131, 0.7087], ["O", 0.702, 0.1907, 0.8155], ["Lu", 0.3495, 0.3643, 0.6883], ["Lu", 0.2811, 0.525, 0.7435], ["O", 0.0803, 0.0098, 0.776], ["O", 0.1522, 0.0942, 0.9022], ["Lu", 0.0574, 0.1692, 0.9321], ["O", 0.8256, 0.6841, 0.6608], ["O", 0.6468, 0.2875, 0.9567], ["O", 0.1847, 0.8483, 0.963], ["O", 0.3935, 0.1123, 0.7821], ["O", 0.3421, 0.1809, 0.6631], ["O", 0.2243, 0.3087, 0.7283], ["Lu", 0.609, 0.247, 0.7829], ["O", 0.5754, 0.8469, 0.9004], ["O", 0.4851, 0.9199, 0.8039], ["Lu", 0.2806, 0.1527, 0.7485], ["O", 0.9793, 0.4715, 0.9595], ["O", 0.517, 0.9906, 0.8609], ["O", 0.3721, 0.9586, 0.9141], ["O", 0.8108, 0.6992, 0.7683], ["O", 0.0152, 0.985, 0.9588], ["O", 0.0537, 0.3508, 0.9062], ["Lu", 0.5102, 0.6515, 0.9274], ["Lu", 0.6639, 0.4643, 0.9291], ["O", 0.6095, 0.577, 0.9002], ["O", 0.6796, 0.3653, 0.6644], ["O", 0.9736, 0.9998, 0.6618], ["O", 0.0056, 0.7603, 0.7129], ["O", 0.4548, 0.5357, 0.7714], ["O", 0.8811, 0.7808, 0.8222], ["O", 0.6027, 0.0432, 0.7574], ["O", 0.1655, 0.3252, 0.6632], ["O", 0.1849, 0.3577, 0.9592], ["O", 0.6033, 0.1364, 0.7011], ["Al", 0.814, 0.603, 0.8025], ["O", 0.0373, 0.4596, 0.8425], ["Lu", 0.8586, 0.3159, 0.9261], ["Lu", 0.1579, 0.6289, 0.8067], ["Lu", 0.633, 0.5562, 0.7459], ["O", 0.2347, 0.2567, 0.7916], ["O", 0.6705, 0.1306, 0.9121], ["Lu", 0.7144, 0.9817, 0.9351], ["Lu", 0.9841, 0.1722, 0.6884], ["Al", 0.5591, 0.6728, 0.6842], ["O", 0.5133, 0.5261, 0.6603], ["Al", 0.828, 0.9027, 0.8172], ["O", 0.3409, 0.7058, 0.9589], ["O", 0.851, 0.1378, 0.7824], ["O", 0.5587, 0.5926, 0.8299]]}, "definitions": "The barrier for holes is the channel's valence edge less the insulator's, and that for electrons is the insulator's conduction edge less the channel's. By our own rule, the glass's valence edge passes over one filled level for every 20 anions, which in oxides usually puts it 0.2 to 0.7 eV under the highest, and with nitrogen can put it further. Its conduction edge passes over up to as many empty levels that are spread over fewer than ten atoms.", "run_times": ["r²SCAN and HSE06 on the channel's crystal (4 atoms): 11 s on 16 vCPUs (Intel Xeon).", "melt, quench and vibrations of the glass with PET-MAD, 6 runs (100 atoms): 756 to 827 s each on 4 vCPUs (Intel Xeon).", "r²SCAN relaxation of the glass in the DFT code, 6 runs (100 atoms): 204 to 992 s each on 16 vCPUs (AMD EPYC, Intel Xeon).", "levels of the glass in the DFT code, once with HSE06 and twice with dielectric-dependent PBE0, 6 runs (100 atoms): 397 to 577 s each on 16 vCPUs (AMD EPYC).", "melt and quench of the insulator on the channel with PET-MAD, 10 runs (287 atoms): 1,180 to 1,779 s each on 16 vCPUs (AMD EPYC).", "r²SCAN relaxation of the stack in the DFT code, 10 runs (377 atoms): 473 to 991 s each on 16 vCPUs (Intel Xeon)."]}